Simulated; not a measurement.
{"formula": "CsKZnH4", "space_group": "Cmcm", "property": "electric field gradients and quadrupole couplings", "method": {"name": "r²SCAN", "program": "dft", "known_error": "In our tests on 74 crystals, 83 quadrupole couplings of various elements lay typically 10% from the measured ones, and within 25% four times in five, though small ones can be far off."}, "notes": ["The gradients are for atoms at rest. Vzz is the tensor's principal value of largest size. A coupling is the size of eQVzz/h, for the isotope's tabulated quadrupole moment Q (Stone, IAEA, INDC(NDS)-0833, 2021). A site's number counts its element's sites in the structure's order.", "Our tests had no ²H.", "The remaining notes are on the crystal's structure and ground state.", "The gap in r²SCAN is typically 20 to 30% too narrow, by our tests."], "values": {"sites": {"Cs": {"Vzz_1e21_V_per_m2": -9.9, "asymmetry": 0.27, "isotope": "133Cs", "quadrupole_coupling_size_MHz": 0.821, "highest_NQR_line_MHz": 0.175}, "K": {"Vzz_1e21_V_per_m2": 3.21, "asymmetry": 0.18, "isotope": "39K", "quadrupole_coupling_size_MHz": 4.68, "highest_NQR_line_MHz": 2.35}, "Zn": {"Vzz_1e21_V_per_m2": -0.95, "asymmetry": 0.59, "Vzz_axis": "along a", "isotope": "67Zn", "quadrupole_coupling_size_MHz": 2.8, "highest_NQR_line_MHz": 0.793}, "H1": {"Vzz_1e21_V_per_m2": 0.71, "asymmetry": 0.03, "isotope": "2H", "quadrupole_coupling_size_MHz": 0.049, "highest_NQR_line_MHz": 0.037}, "H2": {"Vzz_1e21_V_per_m2": 0.72, "asymmetry": 0.0, "isotope": "2H", "quadrupole_coupling_size_MHz": 0.05, "highest_NQR_line_MHz": 0.037}}}, "structure": {"cell": {"a": 5.478, "b": 10.171, "c": 10.434}, "sites": [["Cs", "4a", 0, 0, 0], ["K", "4c", 0, 0.2904, 0.25], ["Zn", "4c", 0, 0.6226, 0.25], ["H", "8f", 0, 0.2852, 0.6197], ["H", "8g", 0.242, 0.5301, 0.25]], "relaxed_in": "r²SCAN", "starting_structure": "a calculated one from the Alexandria database"}, "ground_state": {"method": "r²SCAN", "program": "dft", "energy_above_hull_meV_per_atom": 52, "magnetic_order": "none"}, "run_times": {"this_property": ["r²SCAN single point with electric field gradients (14 atoms, 144 k-points): 17 s on 4 vCPUs (Intel Xeon)."]}}